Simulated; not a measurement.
{"formula": "Cu3N", "space_group": "Pm-3m", "property": "an insulator's optical gap, which is its quasiparticle gap less the exciton's binding", "method": {"name": "G₀W₀ with the Wannier–Mott model, starting from the crystal as relaxed in r²SCAN", "program": "dft", "as_run": ["Optical gap by G₀W₀, with the Wannier–Mott model in place of the Bethe–Salpeter equation, in the DFT code, from r²SCAN's states on its structure from r²SCAN. Spin–orbit coupling, phonons and the ions' screening are left out."], "by_quantity": ["optical gap: G₀W₀ and the Wannier–Mott model, for the lowest exciton, which may be dark or indirect; estimated for the indirect exciton, with the direct one at 1.39 eV, and with the binding by the Wannier–Mott model"], "in_general": "The lowest singlet exciton's binding energy is taken off G₀W₀'s gap from r²SCAN. Spin–orbit coupling, phonons and the ions' screening are left out. The result missed 45 measured optical gaps above 3 eV by 0.4 eV on average, against HSE06's 0.8. It averaged 0.3 eV too low above 5 eV. Those tests extrapolated the basis, where this calculation takes the DFT code's correction for it, and their errors needn't hold where compact d or f levels form a band edge. The DFT code calculates the quasiparticle levels and solves the equation. Our own scripts extrapolate both in k-points, apply the DFT code's correction for the incomplete basis, subtract the binding from the gap, and solve the Wannier–Mott model for an exciton that is too wide.", "caveats": ["No parameter was fitted to measurement, but r²SCAN is G₀W₀'s usual start here because it came nearest to measured gaps in tests, which may have included this crystal."]}, "notes": ["Optical gap by G₀W₀, with the Wannier–Mott model in place of the Bethe–Salpeter equation, in the DFT code, from r²SCAN's states on its structure from r²SCAN. Spin–orbit coupling, phonons and the ions' screening are left out."], "caution": "Some of these results are doubtful; see the notes after them.", "values": {"optical_gap_by_G₀W₀_and_the_Wannier–Mott_model_in_eV": "0.74 (estimated for the indirect exciton, with the direct one at 1.39 eV, and with the binding by the Wannier–Mott model)", "energy_of_the_lowest_direct_exciton_by_G₀W₀_and_the_Wannier–Mott_model_in_eV": 1.39, "excess_of_the_least_direct_gap_over_the_band_gap_by_G₀W₀_before_the_exciton_in_eV": 0.65, "binding_energy_of_the_exciton_that_the_optical_gap_counts_in_eV": "0.02 (by the Wannier–Mott model)", "band_gap_by_G₀W₀_before_the_exciton_in_eV": 0.76, "is_found_to_have_a_dark_or_weak_lowest_exciton_with_no_bright_line_within_0.4_eV_(counted_as_no_if_its_brightness_isn't_calculated)": false}, "structure": {"cell": {"a": 3.788}, "sites": [["Cu", "3c", 0, 0.5, 0.5], ["N", "1b", 0.5, 0.5, 0.5]], "relaxed_in": "r²SCAN", "starting_structure": "a measured one from the Crystallography Open Database"}, "notes_on_the_results": {"notes": ["Band gap by G₀W₀: 0.76 eV, indirect, from R to M. The least direct gap is 1.41 eV, at a point near k = (0.5, 0.5, 0.21). Here k is in the reciprocal axes of the conventional cell.", "The bands' curvature at r²SCAN's least direct gap suggests, by its mean over directions, an exciton with a radius of 32 Å, too wide for the equation's k-meshes, so the equation wasn't tried. The Wannier–Mott model stands in, with r²SCAN's masses and an electronic permittivity of 12.54 by perturbation theory. It gives a binding energy of 0.02 eV. The model is solved variationally, with a hydrogen-like orbit that has its own radius along each axis, since a mean over directions would bind this exciton too weakly. The exciton's brightness isn't calculated.", "Optical gap: 0.74 eV, with a numerical error of about 0.27 eV. That error's share from the basis isn't measured for this crystal, but is taken as 40% of G₀W₀'s correction for it, and at least 0.25 eV. The optical gap is an estimate of the indirect exciton's energy. Only the direct exciton is calculated, which lies at 1.39 eV, and the indirect one is taken to be bound as strongly. Light makes an indirect exciton only with a phonon, so absorption begins weakly.", "In r²SCAN the edge states lie only 0.23 eV apart, which screens too strongly, so one step of GW from it is unreliable.", "The compact d levels of Cu converge very slowly with the basis in GW, so where they form a band edge, the gap rests on the DFT code's correction for that basis, and may be off by a few tenths of an eV."], "on_the_method": {"caveats": ["The bands' curvature at r²SCAN's least direct gap suggests, by its mean over directions, an exciton with a radius of 32 Å, too wide for the equation's k-meshes, so the equation wasn't tried. The Wannier–Mott model stands in, with r²SCAN's masses and an electronic permittivity of 12.54 by perturbation theory. It gives a binding energy of 0.02 eV.", "The optical gap is an estimate of the indirect exciton's energy.", "The compact d levels of Cu converge very slowly with the basis in GW, so where they form a band edge, the gap rests on the DFT code's correction for that basis, and may be off by a few tenths of an eV."], "uncertainty_of_the_calculation": {"optical gap": "0.27 eV"}}}, "run_times": {"this_calculation": ["G₀W₀@r²SCAN quasiparticle energies with their ground state, 2 runs (4 atoms, 154 bands, 100 eV screening cutoff): 11 s (256 k-points) and 15 s (128 k-points) on 4 vCPUs.", "G₀W₀@r²SCAN quasiparticle energies without the basis correction, with their ground state (4 atoms, 256 k-points, 154 bands, 100 eV screening cutoff): 28 s on 4 vCPUs (Intel Xeon).", "G₀W₀@r²SCAN quasiparticle energies with the basis correction, with their ground state (4 atoms, 256 k-points, 125 bands, 100 eV screening cutoff): 33 s on 4 vCPUs (Intel Xeon).", "r²SCAN single point with band energies, 2 runs (4 atoms, 686 k-points): 4 s (bands at 1 k-point) and 8 s (bands at 53 k-points) on 4 vCPUs.", "r²SCAN DFPT permittivity and Born charges with their ground state (4 atoms, 864 k-points, 1,960-point non-uniform k-mesh for the field's response in a reduced basis): 2.1 min on 4 vCPUs (AMD EPYC).", "Together these used 15 vCPU-minutes."]}}